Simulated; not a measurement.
{"formula": "Sr2MgCu2", "space_group": "Immm", "property": "magnetic moments under pressure", "method": {"name": "r²SCAN, from cells of slightly less and more volume with the shape and atoms relaxed, at 0 K", "program": "dft", "known_error": "In our tests of r²SCAN on three strongly magnetic metals, the net moment's fall with pressure was within 12% of the measured one in two of them, but three times too small in YFe₂, and in 29 crystals whose d ln m/d ln V was 1 or more, another meta-GGA found no magnetic order in half, and typically differed by a factor of two in the rest."}, "caution": "The crystal's structure or ground state is in some doubt; see the notes after the results.", "structure": {"cell": {"a": 4.429, "b": 6.276, "c": 9.54}, "sites": [["Sr", "4i", 0, 0, 0.2965], ["Mg", "2b", 0, 0.5, 0.5], ["Cu", "4g", 0, 0.2981, 0]], "relaxed_in": "r²SCAN", "starting_structure": "a calculated one from the Alexandria database"}, "values": {"log_moment_slope_with_log_volume": 0.15, "hydrostatic_bulk_modulus_GPa": 33.2}, "ground_state": {"method": "r²SCAN", "program": "dft", "energy_above_hull_meV_per_atom": 69, "magnetic_order": "ferromagnetic", "kind_of_order_is_decided_in_this_method": false}, "notes_on_the_results": {"notes": ["With 2% less and more volume (steps of 0.02 in ln V), and the shape and atoms relaxed, in the same magnetic order, the pressure changes by +0.69 and −0.63 GPa, which is a bulk modulus of 33.2 GPa. Each 1% of volume changes a by 0.23%, b by 0.38% and c by 0.39%.", "The integral of the spin density's size, which is 0.09 μB per atom, changes by −0.29% when squeezed and by +0.30% when stretched, so d ln m/d ln V is 0.15. The net moment changes by +0.002 and −0.002 μB per formula unit.", "The remaining notes are on the crystal's structure and ground state.", "The magnetic order is undecided, since no order with opposed spins was tried. DFT often gives a metal weak moments that the real one lacks, so this one's may not be real."]}, "run_times": {"this_property": ["r²SCAN relaxation in a fixed cell, 8 runs (5 atoms, 768 k-points, spin-polarised): from 14 s (1 step) to 39 s (3 steps) on 16 vCPUs (AMD EPYC), summing to 2.8 min."]}}